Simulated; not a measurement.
{"formula": "La2SbS", "space_group": "P-3m1", "property": "optical response and colour of a metal", "method": {"name": "r²SCAN+rVV10", "program": "dft", "known_error": "In our tests on 21 metals, its reflectance near 633 nm missed the measured one by 4 percentage points in the median, but by 19 to 28 in copper, TiN and AuAl₂, and in an earlier test by 38 in VN."}, "notes": ["The spectrum is that of independent particles, without local fields or spin–orbit coupling. The free electrons' damping isn't calculated, but taken as 0.1 eV. The transitions between bands are smeared by 0.1 eV, and their lifetimes, which would smooth peaks and dips, are left out.", "A reflectance is a flat surface's at normal incidence, and the colour is that of its mirror reflection in daylight. They and ε are means over polarisations. The film is free-standing and has that mean ε, and the sunlight is AM1.5G. The sphere is far smaller than the wavelength, and a value for a range is a mean over photon energy.", "r²SCAN+rVV10 misplaces the f levels of La, so the transitions from or to them are unreliable.", "The lowest plasmon is taken as the first energy at which ε₁ rises through zero with an ε₂ under 2, or under 5 if that zero is sharp. The strongest peak of energy loss can lie far higher. Over 8 eV ε₁ often grazes zero, so the plasmon can be many eV wide, and another zero could have counted. Its energy hasn't been tested against measurement."], "caution": "The crystal's structure or ground state is in some doubt; see the notes after the results.", "values": {"unscreened_plasma_energy_of_free_electrons_eV": 2.97, "least_unscreened_plasma_energy_over_polarisations_eV": 1.96, "polarisation_of_plasmon_and_onset": "across c", "lowest_plasmon_eV": 12.48, "interband_onset_eV": null, "reflectance_percent": {"450 nm": 32, "550 nm": 31, "633 nm": 27, "650 nm": 27}, "permittivity_at_633_nm": {"ε1": 5.6, "ε2": 6.1}, "interband_ε2": {"0.5 eV": 20, "0.75 eV": 24, "1 eV": 8.8, "1.25 eV": 5.3, "1.5 eV": 5.3, "2 eV": 6.2, "3 eV": 7.8, "5 eV": 6.1}, "colour_CIELAB": {"L*": 62, "a*": -2, "b*": -3, "C*": 3}, "sunlight_absorbed_by_an_opaque_piece_percent": 61, "daylight_through_a_10_nm_film_percent": 49, "width_of_hyperbolic_range_eV": 0.0, "absorption_of_a_small_sphere_in_water_um2_per_um3": {"400 to 700 nm": 15, "700 to 1350 nm": 14}, "mean_interband_ε2_from_800_to_2500_nm": 12}, "structure": {"cell": {"a": 4.393, "c": 21.37}, "sites": [["La", "2c", 0, 0, 0.2749], ["La", "2d", "1/3", "2/3", 0.0919], ["La", "2d", "1/3", "2/3", 0.5728], ["Sb", "1a", 0, 0, 0], ["Sb", "2d", "1/3", "2/3", 0.8152], ["S", "1b", 0, 0, 0.5], ["S", "2d", "1/3", "2/3", 0.3513]], "relaxed_in": "r²SCAN+rVV10", "starting_structure": "a calculated one from the Alexandria database"}, "ground_state": {"method": "r²SCAN+rVV10", "program": "dft", "energy_above_hull_meV_per_atom": 45, "magnetic_order": "none"}, "notes_on_the_results": {"notes": ["The free electrons' plasma energy is 2.97 eV (3.4 across c and 2.0 along c). The plasmon is given for light polarised across c, where the crystal conducts best. That polarisation's ε₁ first rises through zero at 1.32 eV, but with an ε₂ of 5.8 that is too damped to count as a plasmon. The lowest zero that is sharp, or has little loss, is the plasmon at 12.48 eV.", "Up to 8 eV, the mean ε₂ of the transitions between bands has local peaks of 8.2 at 2.6 eV and 8.2 at 5.7 eV. For light polarised across c, the ε₂ of the transitions between bands is already over 1 at 0.3 eV, the lowest energy that is looked at, so no onset is given. A clear window, in which it stays under 1 just above the plasmon, is looked for only where the plasmon lies under 5 eV.", "At 633 nm, depending on the polarisation, it reflects 25% across c and 32% along c, a contrast of 7 points.", "Between 0.5 and 5 eV, a small sphere of it in water absorbs with its most prominent peak at 1.26 eV, where its cross-section for each volume is 22 μm² per μm³ and ε is −3.0 + 4.4i for the polarisation that absorbs most. By 5 eV that cross-section has risen further, to 40. The sphere's plasmon needs ε₁ near −3.5 and a small ε₂.", "From 0.53 eV to 0.75 eV, ε₁ is negative for one polarisation and positive for another, and that is the widest of several such stretches. But to count as hyperbolic it has to be larger in size than ε₂ in both, and no such range is 0.05 eV wide. Within that stretch it comes nearest at 0.64 eV, where ε is −23 + 15i across c and 14 + 35i along c.", "The remaining notes are on the crystal's structure and ground state.", "Another structure of this formula, one from Alexandria in space group R-3m, lies 6 meV per atom below the crystal."]}, "run_times": {"this_property": ["r²SCAN+rVV10 single point with independent-particle optics (12 atoms, 225 k-points, 234 bands, k·p interpolation between the k-points): 78 s on 16 vCPUs (Intel Xeon)."]}}